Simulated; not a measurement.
{"formula": "AuSnSbTe3", "space_group": "P2_1/m", "property": "Mössbauer parameters", "of": {"nucleus": "197Au"}, "method": {"name": "r²SCAN+rVV10", "program": "dft", "known_error": "Those of linear gold(I) were 11 to 38% too small, and those of square-planar gold(III) up to 1.9 mm/s off, most of all where the measured one is near zero."}, "notes": ["Spin–orbit coupling is left out, which can move the gradients at and beside Au, Sn, Sb and Te. In our tests it moved some heavy elements' by next to nothing, and Bi's in Bi₂Se₃ by over half.", "Where the asymmetry is near 1, the signs and Vzz's axis say little.", "The remaining notes are on the crystal's structure and ground state.", "Without spin–orbit coupling, a narrow gap in r²SCAN+rVV10 of a compound of Sb, Te, Hg or Tl can be too wide as well as too narrow."], "values": {"sites": {"Au": {"isomer_shift_mm_per_s": null, "quadrupole_splitting_mm_per_s": -1.1, "Vzz_1e21_V_per_m2": -9.09, "asymmetry": 0.96, "Vzz_axis": "along c (towards a neighbouring Te)"}}}, "structure": {"cell": {"a": 8.457, "b": 4.308, "c": 10.024, "beta": 101.34}, "sites": [["Au", "2e", 0.0767, 0.25, 0.082], ["Sn", "2e", 0.1768, 0.25, 0.804], ["Sb", "2e", 0.6659, 0.25, 0.638], ["Te", "2e", 0.0777, 0.25, 0.3579], ["Te", "2e", 0.5869, 0.25, 0.3426], ["Te", "2e", 0.7152, 0.25, 0.9688]], "relaxed_in": "r²SCAN+rVV10", "starting_structure": "a calculated one from the Alexandria database"}, "ground_state": {"method": "r²SCAN+rVV10", "program": "dft", "energy_above_hull_meV_per_atom": 84, "magnetic_order": "none"}, "notes_on_the_results": {"notes": ["The parameters are for atoms at rest. Velocities are for the γ ray of 77.3 keV. The splitting has the sign of eQVzz, for the ground level's tabulated quadrupole moment Q of +547 mb (Stone, IAEA, INDC(NDS)-0833, 2021).", "At Au the isomer shift comes out as −0.31 mm/s.", "By Löwdin's projections in the DFT code, Au's d orbitals hold 9.73 electrons, and dxy + dx²−y² − (dxz + dyz)/2 − dz² is +0.02, with z along the axis of Vzz. These counts move charge from anions to cations, so they compare only between sites with like neighbours, and to about 0.03 electron. A positive imbalance makes Vzz more positive, but uneven p orbitals, which aren't counted, often outweigh it.", "The isomer shift is against a source in Pt, from the density at the nucleus by a straight line that is fitted to the measured shifts of 12 sites. It misses those by nearly a fifth of their range, so the shift isn't given as a value."]}, "run_times": {"this_property": ["r²SCAN+rVV10 single point with electric field gradients (12 atoms, 120 k-points): 39 s on 4 vCPUs (Intel Xeon).", "r²SCAN+rVV10 single point (12 atoms, 120 k-points): 17 s on 16 vCPUs (AMD EPYC).", "Together these used 7.1 vCPU-minutes."]}}